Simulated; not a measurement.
{"series": "Core levels after adsorption of InCl3 on bare silicides and aluminides", "what_changes": "the compound", "about": "These values are gathered from the members' own records, and the series may have further members that aren't given here. A pair of members is compared in the methods that have both. The methods disagree on it if two put it in opposite orders, each by more than any stated margin, and it's otherwise too close to tell if one is within that margin. Signs are counted likewise. A percentage is null where the mean size is within the margin. Agreement between methods doesn't show that they're right.", "quantities": [{"quantity": "In 3d5/2 binding energy from the Fermi level, in eV", "methods_and_checks": ["Plane-wave PAW DFT in VASP 6.6.1, as the difference of total energies with and without a core hole, corrected on a surface for the hole's periodic images. Each functional takes the same structure, which r²SCAN+rVV10 in our DFT code relaxed, mostly from a learned potential's proposal. Each element's binding energies are tied to one measured line, so the functionals' agreement on their size shows little, and it's their changes between members that test them. The runs have a frozen core, and on our test molecules r²SCAN's 2p shifts of Al, Si, P and S were on average 6 to 7% larger than all-electron PySCF's, by up to 0.6 eV, and some metals' were off by as large a share or more. A small shift whose initial- and final-state parts nearly cancel can be off by a larger one. A member with unlike atoms of an element gives the sort that its note names. Unless the quantity names an element, that atom can be of another element from one member to the next, as the one that binds comes first. Outside metals each face has its own zero, its vacuum level, so a change of binding energy between faces includes that of their potentials, and spectra wouldn't show it as it stands. Members can differ in their site and coverage, and their own records have the known errors."], "members": [{"member": "bare CoSi₂(111), ending in a Si–Co–Si trilayer", "note": "3d5/2 of In in InCl3, bonded to 3 Cl, and to Co and Si of the surface; its sort is unchecked against measurements", "r²SCAN": 444.7, "RPBE": 444.62, "PBEsol": 444.6}, {"member": "bare NiSi(010), in the setting Pnma, whose b is the shortest axis", "note": "3d5/2 of In in InCl3, bonded to Cl, and to Si of the surface; its own record has a doubt; its sort is unchecked against measurements", "r²SCAN": 444.42, "RPBE": 444.33, "PBEsol": 444.34}, {"member": "bare NiAl(110)", "note": "3d5/2 of In in InCl3, bonded to 3 Cl, and to Ni of the surface; its sort is unchecked against measurements", "r²SCAN": 444.47, "RPBE": 444.39, "PBEsol": 444.37}], "agreement": {"margin": 0.1, "all methods": {"on_each_member's_sign": {"agree": 3, "disagree": 0}, "on_each_pair's_order": {"agree": 2, "disagree": 0, "too_close_to_tell": 1}}, "RPBE against r²SCAN": {"on_each_member's_sign": {"agree": 3, "disagree": 0}, "on_each_pair's_order": {"agree": 2, "disagree": 0, "too_close_to_tell": 1}, "mean_difference": -0.0833, "mean_absolute_difference_as_percent_of_the_mean_size": 0.0, "mean_absolute_difference_in_changes_between_members_as_percent_of_their_mean_size": 3.6}, "PBEsol against r²SCAN": {"on_each_member's_sign": {"agree": 3, "disagree": 0}, "on_each_pair's_order": {"agree": 2, "disagree": 0, "too_close_to_tell": 1}, "mean_difference": -0.0933, "mean_absolute_difference_as_percent_of_the_mean_size": 0.0, "mean_absolute_difference_in_changes_between_members_as_percent_of_their_mean_size": 7.1}}}, {"quantity": "shift from free InCl3's In bonded to 3 Cl, in eV", "methods_and_checks": ["Plane-wave PAW DFT in VASP 6.6.1, as the difference of total energies with and without a core hole, corrected on a surface for the hole's periodic images. Each functional takes the same structure, which r²SCAN+rVV10 in our DFT code relaxed, mostly from a learned potential's proposal. Each element's binding energies are tied to one measured line, so the functionals' agreement on their size shows little, and it's their changes between members that test them. The runs have a frozen core, and on our test molecules r²SCAN's 2p shifts of Al, Si, P and S were on average 6 to 7% larger than all-electron PySCF's, by up to 0.6 eV, and some metals' were off by as large a share or more. A small shift whose initial- and final-state parts nearly cancel can be off by a larger one. A member with unlike atoms of an element gives the sort that its note names. Unless the quantity names an element, that atom can be of another element from one member to the next, as the one that binds comes first. Outside metals each face has its own zero, its vacuum level, so a change of binding energy between faces includes that of their potentials, and spectra wouldn't show it as it stands. Members can differ in their site and coverage, and their own records have the known errors."], "members": [{"member": "bare CoSi₂(111), ending in a Si–Co–Si trilayer", "note": "3d5/2 of In in InCl3, bonded to 3 Cl, and to Co and Si of the surface; counted from free InCl3's In bonded to 3 Cl; its sort is unchecked against measurements", "r²SCAN": -3.3, "RPBE": -3.38, "PBEsol": -3.35}, {"member": "bare NiSi(010), in the setting Pnma, whose b is the shortest axis", "note": "3d5/2 of In in InCl3, bonded to Cl, and to Si of the surface; counted from free InCl3's In bonded to 3 Cl; its own record has a doubt; its sort is unchecked against measurements", "r²SCAN": -4.15, "RPBE": -4.18, "PBEsol": -4.09}, {"member": "bare NiAl(110)", "note": "3d5/2 of In in InCl3, bonded to 3 Cl, and to Ni of the surface; counted from free InCl3's In bonded to 3 Cl; its sort is unchecked against measurements", "r²SCAN": -4.0, "RPBE": -4.05, "PBEsol": -3.98}], "agreement": {"margin": 0.1, "all methods": {"on_each_member's_sign": {"agree": 3, "disagree": 0}, "on_each_pair's_order": {"agree": 3, "disagree": 0}}, "RPBE against r²SCAN": {"on_each_member's_sign": {"agree": 3, "disagree": 0}, "on_each_pair's_order": {"agree": 3, "disagree": 0}, "mean_difference": -0.0533, "mean_absolute_difference_as_percent_of_the_mean_size": 1.4, "mean_absolute_difference_in_changes_between_members_as_percent_of_their_mean_size": 5.9}, "PBEsol against r²SCAN": {"on_each_member's_sign": {"agree": 3, "disagree": 0}, "on_each_pair's_order": {"agree": 3, "disagree": 0}, "mean_difference": 0.01, "mean_absolute_difference_as_percent_of_the_mean_size": 1.1, "mean_absolute_difference_in_changes_between_members_as_percent_of_their_mean_size": 12.9}}}, {"quantity": "Cl 2p3/2 binding energy from the Fermi level, in eV", "methods_and_checks": ["Plane-wave PAW DFT in VASP 6.6.1, as the difference of total energies with and without a core hole, corrected on a surface for the hole's periodic images. Each functional takes the same structure, which r²SCAN+rVV10 in our DFT code relaxed, mostly from a learned potential's proposal. Each element's binding energies are tied to one measured line, so the functionals' agreement on their size shows little, and it's their changes between members that test them. The runs have a frozen core, and on our test molecules r²SCAN's 2p shifts of Al, Si, P and S were on average 6 to 7% larger than all-electron PySCF's, by up to 0.6 eV, and some metals' were off by as large a share or more. A small shift whose initial- and final-state parts nearly cancel can be off by a larger one. A member with unlike atoms of an element gives the sort that its note names. Unless the quantity names an element, that atom can be of another element from one member to the next, as the one that binds comes first. Outside metals each face has its own zero, its vacuum level, so a change of binding energy between faces includes that of their potentials, and spectra wouldn't show it as it stands. Members can differ in their site and coverage, and their own records have the known errors."], "members": [{"member": "bare CoSi₂(111), ending in a Si–Co–Si trilayer", "note": "2p3/2 of Cl in InCl3, bonded to In, and to Si of the surface; its sort is unchecked against measurements", "r²SCAN": 198.6, "RPBE": 198.62, "PBEsol": 198.64}, {"member": "bare NiSi(010), in the setting Pnma, whose b is the shortest axis", "note": "2p3/2 of Cl in InCl3, bonded to Si of the surface; its own record has a doubt; its sort is unchecked against measurements", "r²SCAN": 198.92, "RPBE": 198.89, "PBEsol": 198.91}, {"member": "bare NiAl(110)", "note": "2p3/2 of Cl in InCl3, bonded to In, and to Al of the surface; its sort is unchecked against measurements", "r²SCAN": 198.29, "RPBE": 198.32, "PBEsol": 198.34}], "agreement": {"margin": 0.1, "all methods": {"on_each_member's_sign": {"agree": 3, "disagree": 0}, "on_each_pair's_order": {"agree": 3, "disagree": 0}}, "RPBE against r²SCAN": {"on_each_member's_sign": {"agree": 3, "disagree": 0}, "on_each_pair's_order": {"agree": 3, "disagree": 0}, "mean_difference": 0.00667, "mean_absolute_difference_as_percent_of_the_mean_size": 0.0, "mean_absolute_difference_in_changes_between_members_as_percent_of_their_mean_size": 9.5}, "PBEsol against r²SCAN": {"on_each_member's_sign": {"agree": 3, "disagree": 0}, "on_each_pair's_order": {"agree": 3, "disagree": 0}, "mean_difference": 0.0267, "mean_absolute_difference_as_percent_of_the_mean_size": 0.0, "mean_absolute_difference_in_changes_between_members_as_percent_of_their_mean_size": 9.5}}}, {"quantity": "shift from free InCl3's Cl bonded to In, in eV", "methods_and_checks": ["Plane-wave PAW DFT in VASP 6.6.1, as the difference of total energies with and without a core hole, corrected on a surface for the hole's periodic images. Each functional takes the same structure, which r²SCAN+rVV10 in our DFT code relaxed, mostly from a learned potential's proposal. Each element's binding energies are tied to one measured line, so the functionals' agreement on their size shows little, and it's their changes between members that test them. The runs have a frozen core, and on our test molecules r²SCAN's 2p shifts of Al, Si, P and S were on average 6 to 7% larger than all-electron PySCF's, by up to 0.6 eV, and some metals' were off by as large a share or more. A small shift whose initial- and final-state parts nearly cancel can be off by a larger one. A member with unlike atoms of an element gives the sort that its note names. Unless the quantity names an element, that atom can be of another element from one member to the next, as the one that binds comes first. Outside metals each face has its own zero, its vacuum level, so a change of binding energy between faces includes that of their potentials, and spectra wouldn't show it as it stands. Members can differ in their site and coverage, and their own records have the known errors."], "members": [{"member": "bare CoSi₂(111), ending in a Si–Co–Si trilayer", "note": "2p3/2 of Cl in InCl3, bonded to In, and to Si of the surface; counted from free InCl3's Cl bonded to In; its sort is unchecked against measurements", "r²SCAN": -2.03, "RPBE": -2.16, "PBEsol": -2.11}, {"member": "bare NiSi(010), in the setting Pnma, whose b is the shortest axis", "note": "2p3/2 of Cl in InCl3, bonded to Si of the surface; counted from free InCl3's Cl bonded to In; its own record has a doubt; its sort is unchecked against measurements", "r²SCAN": -2.29, "RPBE": -2.4, "PBEsol": -2.32}, {"member": "bare NiAl(110)", "note": "2p3/2 of Cl in InCl3, bonded to In, and to Al of the surface; counted from free InCl3's Cl bonded to In; its sort is unchecked against measurements", "r²SCAN": -2.81, "RPBE": -2.9, "PBEsol": -2.81}], "agreement": {"margin": 0.1, "all methods": {"on_each_member's_sign": {"agree": 3, "disagree": 0}, "on_each_pair's_order": {"agree": 3, "disagree": 0}}, "RPBE against r²SCAN": {"on_each_member's_sign": {"agree": 3, "disagree": 0}, "on_each_pair's_order": {"agree": 3, "disagree": 0}, "mean_difference": -0.11, "mean_absolute_difference_as_percent_of_the_mean_size": 4.6, "mean_absolute_difference_in_changes_between_members_as_percent_of_their_mean_size": 5.1}, "PBEsol against r²SCAN": {"on_each_member's_sign": {"agree": 3, "disagree": 0}, "on_each_pair's_order": {"agree": 3, "disagree": 0}, "mean_difference": -0.0367, "mean_absolute_difference_as_percent_of_the_mean_size": 1.5, "mean_absolute_difference_in_changes_between_members_as_percent_of_their_mean_size": 10.3}}}, {"quantity": "shift from the substrate's own line, of a surface atom that the species has changed, in eV", "methods_and_checks": ["Plane-wave PAW DFT in VASP 6.6.1, as the difference of total energies with and without a core hole, corrected on a surface for the hole's periodic images. Each functional takes the same structure, which r²SCAN+rVV10 in our DFT code relaxed, mostly from a learned potential's proposal. Each element's binding energies are tied to one measured line, so the functionals' agreement on their size shows little, and it's their changes between members that test them. The runs have a frozen core, and on our test molecules r²SCAN's 2p shifts of Al, Si, P and S were on average 6 to 7% larger than all-electron PySCF's, by up to 0.6 eV, and some metals' were off by as large a share or more. A small shift whose initial- and final-state parts nearly cancel can be off by a larger one. A member with unlike atoms of an element gives the sort that its note names. Unless the quantity names an element, that atom can be of another element from one member to the next, as the one that binds comes first. Outside metals each face has its own zero, its vacuum level, so a change of binding energy between faces includes that of their potentials, and spectra wouldn't show it as it stands. Members can differ in their site and coverage, and their own records have the known errors."], "members": [{"member": "bare CoSi₂(111), ending in a Si–Co–Si trilayer", "note": "2p3/2 of surface Co bonded to 7 Si, and to In of the species; its sort is unchecked against measurements", "r²SCAN": 0.0, "RPBE": -0.02, "PBEsol": -0.02}, {"member": "bare NiSi(010), in the setting Pnma, whose b is the shortest axis", "note": "2p3/2 of surface Ni bonded to 4 Si, and to Cl of the species; its own record has a doubt; its sort is unchecked against measurements", "r²SCAN": -0.83, "RPBE": -0.81, "PBEsol": -0.79}, {"member": "bare NiAl(110)", "note": "2p3/2 of surface Ni bonded to 6 Al and 4 Ni, and to In of the species; its sort is unchecked against measurements", "r²SCAN": 0.19, "RPBE": 0.15, "PBEsol": 0.14}], "agreement": {"margin": 0.1, "all methods": {"on_each_member's_sign": {"agree": 2, "disagree": 0, "too_close_to_tell": 1}, "on_each_pair's_order": {"agree": 3, "disagree": 0}}, "RPBE against r²SCAN": {"on_each_member's_sign": {"agree": 2, "disagree": 0, "too_close_to_tell": 1}, "on_each_pair's_order": {"agree": 3, "disagree": 0}, "mean_difference": -0.0133, "mean_absolute_difference_as_percent_of_the_mean_size": 7.8, "mean_absolute_difference_in_changes_between_members_as_percent_of_their_mean_size": 5.9}, "PBEsol against r²SCAN": {"on_each_member's_sign": {"agree": 2, "disagree": 0, "too_close_to_tell": 1}, "on_each_pair's_order": {"agree": 3, "disagree": 0}, "mean_difference": -0.01, "mean_absolute_difference_as_percent_of_the_mean_size": 10.8, "mean_absolute_difference_in_changes_between_members_as_percent_of_their_mean_size": 8.8}}}]}